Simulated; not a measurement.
{"formula": "C20H30N4O10", "space_group": "P-1", "property": "refractive index and optical absorption", "method": {"name": "r²SCAN+rVV10 by independent particles, moved to HSE06's gap, without excitons, local fields, phonons or spin–orbit coupling", "program": "dft", "known_error": "In our tests on three crystals of molecules or rare-gas atoms the refractive index was 6 to 9% too high, partly because their relaxed cells are denser than the measured ones."}, "notes": ["Local fields, which are strong in a molecule or a molecular ion, would lower the index most along its bonds, and can halve the birefringence, though they hardly changed a carbonate's.", "The onsets rest on HSE06's gap, which is too narrow in such crystals, and leave out excitons, which lower a real edge and so take back much of that error, or reverse it. In our two tests, that gap lay 0.3 and 0.4 eV above the measured edge of absorption.", "Coordinates of k are in the reciprocal axes of the conventional cell.", "The remaining notes are on the crystal's structure and ground state.", "In a crystal of molecules, the gap in r²SCAN+rVV10 was typically 35 to 45% narrower than by G₀W₀ in our tests."], "caution": "Some of these results are doubtful; see the notes after them.", "structure": {"cell": {"a": 7.376, "b": 8.708, "c": 9.416, "alpha": 97.28, "beta": 109.92, "gamma": 103.12}, "sites": [["C", "2i", 0.0078, 0.4954, 0.0819], ["C", "2i", 0.2272, 0.5425, 0.1926], ["C", "2i", 0.2459, 0.672, 0.4441], ["C", "2i", 0.2547, 0.3899, 0.398], ["C", "2i", 0.2568, 0.8034, 0.6914], ["C", "2i", 0.2684, 0.3865, 0.5535], ["C", "2i", 0.2714, 0.5224, 0.6431], ["C", "2i", 0.2814, 0.2352, 0.61], ["C", "2i", 0.4021, 0.1204, 0.0884], ["C", "2i", 0.4627, 0.9256, 0.7734], ["H", "2i", 0.0686, 0.6278, 0.9175], ["H", "2i", 0.0678, 0.4228, 0.8796], ["H", "2i", 0.0732, 0.897, 0.2827], ["H", "2i", 0.1075, 0.0774, 0.2741], ["H", "2i", 0.139, 0.0368, 0.9225], ["H", "2i", 0.1415, 0.1374, 0.5493], ["H", "2i", 0.153, 0.859, 0.6193], ["H", "2i", 0.1987, 0.761, 0.7758], ["H", "2i", 0.304, 0.6657, 0.1947], ["H", "2i", 0.3037, 0.4598, 0.1587], ["H", "2i", 0.2886, 0.5315, 0.763], ["H", "2i", 0.3114, 0.2548, 0.7335], ["H", "2i", 0.3997, 0.1917, 0.5886], ["H", "2i", 0.4442, 0.0416, 0.8158], ["H", "2i", 0.4603, 0.0518, 0.3059], ["O", "2i", 0.0019, 0.9753, 0.2494], ["O", "2i", 0.2253, 0.0102, 0.0204], ["O", "2i", 0.2374, 0.7972, 0.3984], ["O", "2i", 0.2536, 0.2747, 0.3058], ["O", "2i", 0.453, 0.2412, 0.0417], ["N", "2i", 0.2448, 0.5351, 0.3517], ["N", "2i", 0.258, 0.6603, 0.5911]], "relaxed_in": "r²SCAN+rVV10", "starting_structure": "a measured one from the Crystallography Open Database"}, "values": {"refractive_index_at_long_wavelengths": 1.66, "electronic_permittivity": 2.76, "refractive_index_at_589_nm": 1.69, "refractive_index_at_589_nm_by_polarisation": {"nearly perpendicular to the bc plane": 1.54, "at 12° from c": 1.7, "at 18° from b": 1.82}, "birefringence_at_long_wavelengths": 0.248, "birefringence_at_589_nm": 0.284, "abbe_number": 30, "onset_of_direct_absorption_at_1_per_μm_eV": 4.56, "onset_above_band_gap_eV": 0.03, "onset_of_direct_absorption_at_10_per_μm_eV": 4.58, "direct_absorption_at_589_nm_per_μm": 0, "efficiency_of_an_ideal_solar_cell_0.5_μm_thick_by_direct_absorption_percent": 0.0}, "ground_state": {"method": "r²SCAN+rVV10", "program": "dft", "energy_above_hull_meV_per_atom": 131, "magnetic_order": "none"}, "notes_on_the_results": {"notes": ["Every transition is moved up by 0.86 eV, which makes the least direct gap 4.56 eV, as in HSE06. The band gap in HSE06 is 4.53 eV, and without phonons nothing is absorbed between the two.", "The transition across r²SCAN+rVV10's least direct gap, at the zone-boundary point k = (0, 0, 0.5), is forbidden or nearly so: its Kane energy 2|p|²/m is under 0.01 eV. The first transition at that point whose mean Kane energy is 1 eV or more lies 0.15 eV higher. But absorption is strong just above that gap, so the transition across the least direct gap doesn't describe the edge.", "Some polarisation reaches 1 per μm at 4.56 eV, but from 5.29 to 5.52 eV none does, and only at 5.77 eV do they all. The first polarisation lies at 35° from b and the last at 47° from b, 30° apart. In between, the strongest absorption falls back to 0.00 per μm, at 5.41 eV.", "Up to 12 eV, the mean ε₂, smoothed by 0.1 eV, has 5 peaks, of which the lowest in energy and the most prominent are 2.6 at 4.7 eV, 2.4 at 6.0 eV, 1.8 at 7.1 eV and 1.3 at 8.1 eV.", "A weaker band lies below the main absorption, and the onset at 1 per μm may be either's.", "The remaining notes are on the crystal's structure and ground state.", "Its volume ends 5% smaller than in the measured structure from which it began. The calculation leaves out thermal and zero-point expansion."]}, "run_times": {"this_property": ["HSE06 single point with band energies (64 atoms, 12 k-points, bands at 6 k-points): 38 s on 16 vCPUs (Intel Xeon).", "r²SCAN+rVV10 single point with independent-particle optics (64 atoms, 36 k-points, 236 bands, k·p interpolation between the k-points): 48 s on 16 vCPUs (Intel Xeon).", "r²SCAN+rVV10 single point with independent-particle optics (64 atoms, 36 k-points, 1 k-point for the optics, 92 empty bands): 30 s on 16 vCPUs (Intel Xeon).", "Together these used 31 vCPU-minutes."]}}